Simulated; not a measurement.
{"formula": "Mg3Ga6Al", "space_group": "Immm", "property": "plasma frequency and Fermi velocity", "method": {"name": "r²SCAN", "program": "The DFT code and BoltzTraP2 26.3.1", "known_error": "In our tests on 28 metals, its plasma frequencies missed the measured ones by 13% in the median and were mostly too high, most of all in the magnets Fe and FeSn, at 1.7 and 2.6 times the measured."}, "notes": ["BoltzTraP2 interpolated the bands from 1346 irreducible k-points. The sums over the Fermi surface are at 300 K, without spin–orbit coupling. The plasma frequency is Drude's, unscreened. All electrons are taken to have one mean free path λ, which isn't calculated. Correlations that make electrons heavier are left out."], "structure": {"cell": {"a": 3.079, "b": 5.594, "c": 21.463}, "sites": [["Mg", "2a", 0, 0, 0], ["Mg", "4j", 0.5, 0, 0.2948], ["Ga", "4i", 0, 0, 0.1839], ["Ga", "8l", 0, 0.2471, 0.3958], ["Al", "2c", 0.5, 0.5, 0]], "relaxed_in": "r²SCAN", "starting_structure": "a calculated one from the Alexandria database"}, "values": {"plasma_frequency_eV": 6.53, "rms_fermi_velocity_1e5_m_per_s": 9.54, "resistivity_times_mean_free_path_1e-16_ohm_m2": 11.9, "lowest_plasma_frequency_eV": 5.3, "highest_plasma_frequency_eV": 7.4, "resistivity_times_mean_free_path_along_best_axis_1e-16_ohm_m2": 9.89, "resistivity_times_mean_free_path_along_worst_axis_1e-16_ohm_m2": 15.8}, "ground_state": {"method": "r²SCAN", "program": "dft", "energy_above_hull_meV_per_atom": 100, "magnetic_order": "none"}, "notes_on_the_results": {"notes": ["The plasma frequency is 7.40 eV along b, 6.72 along a and 5.30 along c, with a root mean square of 6.53. On their own k-mesh, these sums have 0.33 states per eV and atom at the Fermi level.", "The resistivity times λ is 9.89 × 10⁻¹⁶ Ω m² along b, 11.5 along a and 15.8 along c, with a harmonic mean of 11.9."]}, "run_times": {"this_property": ["r²SCAN single point with band energies, 7 runs (10 atoms, 320 k-points): from 6 s (bands at 80 k-points) to 25 s (bands at 1,346 k-points) on 16 vCPUs (AMD EPYC), summing to 1.9 min.", "BoltzTraP2, band interpolation and Boltzmann transport, 4 runs (10 atoms, 7 bands): from 15 s (523 irreducible k-points) to 23 s (1,346 irreducible k-points) on 4 vCPUs (Intel Xeon), summing to 74 s.", "Together these used 36 vCPU-minutes."]}}